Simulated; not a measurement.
{"formula": "Tl2Sc2NpS6", "space_group": "C2/m", "property": "band gap", "method": {"name": "HSE06, without phonons or spin–orbit coupling", "program": "dft", "known_error": "We have no test on such magnets, and in our tests on four magnetic dioxides of actinides HSE06 missed the measured gap by 0.3 eV on average."}, "notes": ["Whether the gap is direct is judged in the zone of the magnetic cell, which is twice as large as the crystal's primitive cell and folds its bands.", "Spin–orbit coupling, which is left out, splits a partly filled f shell, and may change this gap markedly.", "The remaining notes are on the crystal's structure and ground state.", "A partly filled 5f shell has several states in r²SCAN, and a calculation can end in one that is up to 0.1 eV per atom above the lowest, with another gap and another ranking of the magnetic orders.", "The ground state's moments on neptunium are the spins alone, without the orbital moments that spin–orbit coupling brings. The real moments on neptunium, and their order, may be quite different, or they may vanish.", "r²SCAN puts the filled 5f levels of neptunium too high and the empty ones too low, so the real gap may be much wider than r²SCAN's.", "r²SCAN+rVV10 can choose the wrong magnetic order, or give one to a crystal that really has none."], "caution": "The crystal's structure or ground state is in some doubt; see the notes after the results.", "structure": {"cell": {"a": 6.597, "b": 11.482, "c": 7.794, "beta": 106.4}, "sites": [["Tl", "4g", 0, 0.1656, 0], ["Sc", "4h", 0, 0.333, 0.5], ["Np", "2c", 0, 0, 0.5], ["S", "4i", 0.2795, 0, 0.3083], ["S", "8j", 0.234, 0.1717, 0.6913]], "relaxed_in": "r²SCAN+rVV10", "starting_structure": "a calculated one from the Alexandria database"}, "values": {"band_gap_eV": 2.08, "gap_type": "indirect", "least_direct_gap_eV": 2.18, "band_gap_with_spin_orbit_eV": null}, "ground_state": {"method": "r²SCAN+rVV10", "program": "dft", "energy_above_hull_meV_per_atom": 22, "band_gap_eV": 1.33, "band_gap_with_spin_orbit_eV": 1.19, "magnetic_order": "antiferromagnetic", "kind_of_order_is_decided_in_this_method": false}, "notes_on_the_results": {"notes": ["HSE06 with spin–orbit coupling isn't set up here for magnets. The change that the coupling makes in r²SCAN+rVV10 would leave a gap of 1.94 eV, but what it does to this partly filled shell there needn't hold in HSE06.", "The remaining notes are on the crystal's structure and ground state.", "The magnetic order is undecided, since the orders that were compared may have ended in different structures or states."]}, "run_times": {"this_property": ["HSE06 single point with band energies, 2 runs (22 atoms, 18 k-points, bands at 7 k-points, spin-polarised): 6.2 to 13 min each on 32 vCPUs.", "PBEsol+U single point, 2 runs (22 atoms, 6 k-points, spin-polarised): 25 s to 4.0 min each on 4 vCPUs (Intel Xeon).", "PBEsol+U search for the lowest filling of the orbitals (22 atoms, 6 k-points, spin-polarised, light settings): 5.0 min on 4 vCPUs (Intel Xeon).", "Together these used 11 vCPU-hours."]}}